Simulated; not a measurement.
{"formula": "CsPN2", "space_group": "C2/c", "property": "electric field gradients and quadrupole couplings", "method": {"name": "r²SCAN", "program": "dft", "known_error": "In our tests on 74 crystals, 83 quadrupole couplings of various elements lay typically 10% from the measured ones, and within 25% four times in five, though small ones can be far off."}, "notes": ["The gradients are for atoms at rest. Vzz is the tensor's principal value of largest size. A coupling is the size of eQVzz/h, for the isotope's tabulated quadrupole moment Q (Stone, IAEA, INDC(NDS)-0833, 2021).", "The remaining notes are on the crystal's structure and ground state.", "The gap in r²SCAN is typically 20 to 30% too narrow, by our tests."], "structure": {"cell": {"a": 6.617, "b": 11.176, "c": 4.541, "beta": 109.17}, "sites": [["Cs", "4e", 0, 0.1555, 0.25], ["P", "4e", 0, 0.5011, 0.25], ["N", "8f", 0.1391, 0.4239, 0.0682]], "relaxed_in": "r²SCAN", "starting_structure": "a calculated one from the Open Quantum Materials Database"}, "values": {"sites": {"Cs": {"Vzz_1e21_V_per_m2": 5.7, "asymmetry": 0.37, "isotope": "133Cs", "quadrupole_coupling_size_MHz": 0.473, "highest_NQR_line_MHz": 0.1}, "P": {"Vzz_1e21_V_per_m2": -1.28, "asymmetry": 0.29}, "N": {"Vzz_1e21_V_per_m2": 4.68, "asymmetry": 0.41, "Vzz_axis": "along c", "isotope": "14N", "quadrupole_coupling_size_MHz": 2.31, "highest_NQR_line_MHz": 1.97}}}, "ground_state": {"method": "r²SCAN", "program": "dft", "energy_above_hull_meV_per_atom": 0, "magnetic_order": "none"}, "notes_on_the_results": {"notes": ["By Löwdin's projections, N's p orbital along the axis of Vzz holds 1.28 electrons, and the two across it 1.54 each on average. These counts move charge from anions to cations, so they compare only between sites with like neighbours, and to about 0.03 electron. In our tests such counts followed large changes of a gradient, but not always those of about 10%."]}, "run_times": {"this_property": ["r²SCAN single point with electric field gradients (8 atoms, 288 k-points): 16 s on 4 vCPUs (Intel Xeon).", "r²SCAN single point (8 atoms, 288 k-points): 23 s on 4 vCPUs (Intel Xeon).", "Together these used 2.6 vCPU-minutes."]}}